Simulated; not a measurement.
{"formula": "C5H6O4", "space_group": "P-1", "property": "phonon spectrum", "method": {"name": "harmonic phonons by finite displacements in r²SCAN+rVV10", "program": "The DFT code for the forces and phonopy 4.13 for the interpolation, with our own scripts for the force constants and sums", "known_error": "In our tests of r²SCAN on insulators without moments, the highest optical frequency at Γ, without any longitudinal shift, was typically 1.3% from the measured one (91 crystals) and the entropy at 298 K 1.2% (62), with nine in ten within about 6 and 4%, but one soft polar mode was 30% too low."}, "notes": ["The force constants are from frozen waves at 8 distinct wavevectors, on a superlattice that is at least 10 Å across. One further wave was calculated apart, and the interpolation doesn't use it.", "The LO–TO splitting is from Born charges and ε∞ found by perturbation theory with r²SCAN.", "The optical frequencies at Γ are without the shift of the longitudinal modes.", "The sums over the modes are given whether or not the crystal survives to each temperature, and leave out anharmonicity and thermal expansion.", "The low modes, which move whole molecules or free atoms against one another, weren't tested against measurement.", "An instability between the calculated wavevectors could be missed, as could a weak one to a uniform strain.", "The Debye temperature is that of a Debye spectrum with the same mean frequency, and can lie far from the usual one, which rests on the sound waves.", "Wavevectors q are in the reciprocal axes of the conventional cell.", "The remaining notes are on the crystal's structure and ground state.", "In a crystal of molecules, the gap in r²SCAN+rVV10 was typically 35 to 45% narrower than by G₀W₀ in our tests."], "caution": "Some of these results are doubtful; see the notes after them.", "values": {"has_imaginary_modes": null, "highest_frequency_cm-1": 3181, "optical_frequencies_at_gamma_cm-1": [56, 79, 91, 95, 104, 112, 118, 142, 144, 156, 161, 176, 184, 198, 214, 217, 225, 262, 282, 286, 289, 317, 329, 363, 365, 495, 505, 604, 615, 626, 627, 679, 715, 761, 764, 773, 779, 824, 839, 921, 926, 949, 958, 964, 967, 998, 1024, 1041, 1044, 1056, 1064, 1156, 1156, 1282, 1284, 1351, 1354, 1378, 1381, 1387, 1388, 1445, 1446, 1456, 1468, 1474, 1481, 1500, 1502, 1640, 1655, 1664, 1697, 1709, 1712, 2668, 2759, 2962, 3012, 3016, 3040, 3081, 3084, 3134, 3135, 3177, 3179], "highest_longitudinal_frequency_at_gamma_cm-1": 3181, "frequencies_at_zone_boundary_cm-1": {"q = (1/2, 1/2, 0)": [30, 56, 57, 70, 73, 89, 97, 102, 110, 116, 135, 147, 161, 165, 173, 192, 199, 202, 210, 221, 263, 272, 289, 303, 321, 326, 352, 379, 502, 502, 605, 613, 625, 632, 690, 708, 761, 761, 774, 781, 829, 835, 925, 928, 941, 955, 961, 975, 999, 1032, 1042, 1044, 1057, 1062, 1156, 1159, 1276, 1285, 1358, 1360, 1374, 1383, 1387, 1391, 1445, 1454, 1458, 1462, 1469, 1483, 1499, 1506, 1638, 1654, 1686, 1698, 1708, 1723, 2664, 2797, 2962, 3012, 3016, 3039, 3081, 3084, 3134, 3135, 3177, 3180], "q = (1/2, 0, 1/2)": [33, 49, 49, 66, 77, 87, 100, 104, 119, 125, 131, 142, 157, 171, 178, 179, 196, 204, 213, 220, 260, 279, 283, 292, 317, 331, 367, 369, 495, 504, 604, 622, 626, 629, 683, 714, 759, 762, 774, 780, 825, 838, 923, 927, 942, 958, 965, 975, 1001, 1027, 1041, 1044, 1057, 1060, 1155, 1157, 1285, 1285, 1350, 1364, 1366, 1377, 1390, 1396, 1444, 1452, 1456, 1463, 1474, 1485, 1496, 1506, 1630, 1671, 1686, 1688, 1705, 1745, 2665, 2783, 2962, 3012, 3016, 3049, 3081, 3084, 3134, 3135, 3177, 3180], "q = (0, 1/2, 1/2)": [34, 49, 64, 64, 73, 88, 99, 103, 116, 121, 125, 139, 147, 164, 178, 191, 197, 202, 209, 234, 265, 277, 289, 305, 318, 335, 350, 376, 501, 502, 610, 610, 626, 628, 689, 709, 761, 763, 772, 780, 827, 838, 923, 927, 952, 958, 961, 966, 997, 1031, 1042, 1045, 1060, 1061, 1156, 1159, 1286, 1287, 1348, 1374, 1374, 1380, 1387, 1388, 1445, 1447, 1460, 1467, 1473, 1480, 1502, 1504, 1639, 1658, 1672, 1677, 1708, 1727, 2667, 2794, 2962, 3012, 3016, 3066, 3081, 3084, 3134, 3135, 3177, 3180], "q = (0, 1/2, 0)": [38, 50, 53, 58, 83, 92, 102, 116, 118, 123, 124, 150, 150, 152, 166, 182, 188, 196, 216, 242, 262, 276, 282, 318, 320, 333, 350, 378, 498, 506, 604, 616, 623, 630, 687, 711, 761, 764, 776, 777, 825, 839, 924, 926, 949, 959, 961, 969, 998, 1023, 1042, 1044, 1056, 1064, 1157, 1158, 1281, 1284, 1359, 1362, 1374, 1384, 1389, 1392, 1444, 1446, 1458, 1468, 1473, 1484, 1501, 1505, 1639, 1652, 1665, 1688, 1716, 1718, 2668, 2799, 2962, 3012, 3016, 3081, 3084, 3085, 3134, 3135, 3178, 3179], "q = (1/2, 1/2, 1/2)": [44, 53, 59, 82, 90, 99, 104, 108, 113, 119, 125, 146, 155, 161, 166, 174, 180, 210, 215, 222, 265, 280, 283, 319, 319, 324, 350, 377, 496, 503, 600, 623, 626, 630, 693, 708, 760, 762, 776, 778, 828, 837, 926, 927, 941, 957, 962, 974, 999, 1026, 1043, 1044, 1057, 1061, 1157, 1157, 1282, 1288, 1355, 1366, 1370, 1375, 1389, 1389, 1444, 1453, 1461, 1464, 1469, 1487, 1498, 1506, 1635, 1667, 1682, 1690, 1708, 1725, 2665, 2790, 2962, 3012, 3016, 3042, 3081, 3084, 3134, 3135, 3177, 3180], "q = (1/2, 0, 0)": [45, 56, 66, 75, 82, 85, 88, 103, 105, 116, 130, 139, 153, 168, 180, 180, 194, 207, 214, 225, 260, 267, 284, 314, 326, 327, 339, 382, 500, 503, 607, 612, 626, 629, 680, 716, 761, 763, 775, 778, 828, 837, 923, 924, 945, 959, 960, 975, 1000, 1032, 1044, 1045, 1057, 1063, 1155, 1158, 1279, 1284, 1351, 1356, 1374, 1382, 1391, 1391, 1446, 1452, 1457, 1463, 1471, 1482, 1496, 1508, 1636, 1657, 1691, 1699, 1710, 1734, 2665, 2787, 2962, 3012, 3016, 3041, 3081, 3084, 3134, 3135, 3177, 3180], "q = (0, 0, 1/2)": [46, 48, 50, 61, 74, 83, 91, 93, 97, 115, 141, 151, 156, 166, 174, 182, 204, 209, 219, 227, 264, 264, 279, 316, 326, 329, 336, 377, 499, 501, 611, 611, 627, 630, 680, 718, 760, 765, 772, 779, 825, 838, 921, 928, 949, 961, 963, 970, 999, 1035, 1041, 1044, 1060, 1061, 1155, 1156, 1283, 1305, 1349, 1369, 1373, 1373, 1387, 1390, 1445, 1446, 1459, 1469, 1476, 1478, 1503, 1504, 1640, 1659, 1678, 1679, 1719, 1722, 2668, 2775, 2962, 3012, 3016, 3058, 3081, 3084, 3134, 3135, 3177, 3179]}, "dispersion_cm-1": {"(ζ, 0, 0)": {"ζ = 0": [0, 0, 0, 56, 79, 91, 95, 104, 114, 118, 142, 144, 157, 161, 176, 184, 198, 215, 217, 225, 262, 283, 286, 289, 317, 334, 363, 366, 497, 505, 604, 615, 626, 627, 679, 715, 761, 764, 773, 780, 824, 840, 921, 927, 949, 959, 965, 967, 999, 1037, 1044, 1046, 1060, 1064, 1156, 1156, 1283, 1284, 1354, 1354, 1378, 1382, 1387, 1389, 1445, 1445, 1458, 1468, 1474, 1481, 1500, 1502, 1640, 1655, 1664, 1708, 1709, 1743, 2668, 2780, 2962, 3012, 3016, 3044, 3081, 3084, 3134, 3135, 3177, 3179], "ζ = 1/4*": [23, 37, 49, 63, 83, 88, 91, 103, 109, 122, 133, 143, 155, 163, 177, 186, 197, 206, 220, 223, 261, 272, 286, 303, 317, 333, 349, 378, 499, 504, 605, 614, 626, 628, 679, 716, 761, 764, 774, 779, 826, 839, 922, 926, 946, 959, 962, 972, 999, 1035, 1044, 1046, 1058, 1064, 1155, 1157, 1281, 1284, 1352, 1356, 1376, 1382, 1389, 1390, 1446, 1448, 1457, 1468, 1471, 1482, 1497, 1506, 1637, 1657, 1675, 1707, 1710, 1739, 2666, 2784, 2961, 3012, 3016, 3044, 3081, 3084, 3134, 3135, 3177, 3180], "ζ = 1/2": [45, 56, 66, 75, 82, 85, 88, 103, 105, 116, 130, 139, 153, 168, 180, 180, 194, 207, 214, 225, 260, 267, 284, 314, 326, 327, 339, 382, 500, 503, 607, 612, 626, 629, 680, 716, 761, 763, 775, 778, 828, 837, 923, 924, 945, 959, 960, 975, 1000, 1032, 1044, 1045, 1057, 1063, 1155, 1158, 1279, 1284, 1351, 1356, 1374, 1382, 1391, 1391, 1446, 1452, 1457, 1463, 1471, 1482, 1496, 1508, 1636, 1657, 1691, 1699, 1710, 1734, 2665, 2787, 2962, 3012, 3016, 3041, 3081, 3084, 3134, 3135, 3177, 3180]}, "(0, ζ, 0)": {"ζ = 0": [0, 0, 0, 56, 80, 91, 95, 104, 113, 118, 142, 144, 156, 161, 176, 189, 198, 215, 217, 225, 262, 284, 286, 289, 317, 333, 363, 370, 502, 505, 604, 615, 626, 627, 679, 716, 761, 764, 773, 780, 824, 839, 921, 927, 949, 958, 967, 969, 999, 1024, 1041, 1044, 1056, 1064, 1156, 1156, 1283, 1284, 1354, 1360, 1378, 1386, 1387, 1394, 1445, 1445, 1456, 1468, 1475, 1481, 1500, 1506, 1640, 1656, 1664, 1698, 1709, 1721, 2668, 2797, 2962, 3012, 3016, 3081, 3084, 3087, 3134, 3135, 3177, 3179], "ζ = 1/4*": [16, 36, 56, 59, 72, 86, 96, 110, 114, 120, 142, 147, 151, 155, 173, 184, 196, 203, 215, 236, 262, 277, 284, 305, 319, 333, 357, 375, 500, 506, 604, 616, 624, 629, 682, 714, 761, 764, 774, 779, 824, 839, 922, 927, 949, 958, 965, 969, 998, 1024, 1041, 1044, 1056, 1064, 1156, 1157, 1281, 1285, 1356, 1362, 1377, 1385, 1387, 1394, 1445, 1446, 1457, 1468, 1474, 1482, 1499, 1506, 1639, 1654, 1664, 1692, 1713, 1720, 2668, 2798, 2962, 3012, 3016, 3081, 3084, 3086, 3134, 3135, 3177, 3179], "ζ = 1/2": [38, 50, 53, 58, 83, 92, 102, 116, 118, 123, 124, 150, 150, 152, 166, 182, 188, 196, 216, 242, 262, 276, 282, 318, 320, 333, 350, 378, 498, 506, 604, 616, 623, 630, 687, 711, 761, 764, 776, 777, 825, 839, 924, 926, 949, 959, 961, 969, 998, 1023, 1042, 1044, 1056, 1064, 1157, 1158, 1281, 1284, 1359, 1362, 1374, 1384, 1389, 1392, 1444, 1446, 1458, 1468, 1473, 1484, 1501, 1505, 1639, 1652, 1665, 1688, 1716, 1718, 2668, 2799, 2962, 3012, 3016, 3081, 3084, 3085, 3134, 3135, 3178, 3179]}, "(0, 0, ζ)": {"ζ = 0": [0, 0, 0, 56, 79, 93, 95, 104, 113, 118, 142, 145, 157, 161, 176, 184, 198, 214, 217, 225, 262, 283, 286, 289, 318, 331, 363, 366, 495, 505, 604, 617, 626, 632, 679, 715, 761, 764, 773, 779, 824, 840, 921, 927, 949, 958, 967, 970, 999, 1034, 1041, 1044, 1056, 1064, 1156, 1156, 1284, 1303, 1351, 1354, 1378, 1383, 1387, 1388, 1445, 1445, 1458, 1468, 1478, 1481, 1500, 1503, 1640, 1664, 1664, 1700, 1709, 1721, 2668, 2775, 2962, 3012, 3016, 3059, 3081, 3084, 3134, 3135, 3177, 3179], "ζ = 1/4*": [26, 33, 40, 54, 75, 88, 91, 104, 108, 116, 142, 148, 153, 163, 175, 190, 196, 210, 219, 225, 262, 271, 284, 305, 318, 333, 349, 374, 496, 504, 606, 615, 626, 631, 679, 717, 760, 765, 773, 779, 825, 839, 921, 928, 949, 959, 966, 970, 999, 1034, 1041, 1044, 1057, 1063, 1156, 1156, 1284, 1304, 1349, 1360, 1375, 1380, 1387, 1389, 1445, 1445, 1459, 1468, 1477, 1479, 1501, 1503, 1640, 1660, 1669, 1691, 1716, 1722, 2668, 2775, 2962, 3012, 3016, 3059, 3081, 3084, 3134, 3135, 3177, 3179], "ζ = 1/2": [46, 48, 50, 61, 74, 83, 91, 93, 97, 115, 141, 151, 156, 166, 174, 182, 204, 209, 219, 227, 264, 264, 279, 316, 326, 329, 336, 377, 499, 501, 611, 611, 627, 630, 680, 718, 760, 765, 772, 779, 825, 838, 921, 928, 949, 961, 963, 970, 999, 1035, 1041, 1044, 1060, 1061, 1155, 1156, 1283, 1305, 1349, 1369, 1373, 1373, 1387, 1390, 1445, 1446, 1459, 1469, 1476, 1478, 1503, 1504, 1640, 1659, 1678, 1679, 1719, 1722, 2668, 2775, 2962, 3012, 3016, 3058, 3081, 3084, 3134, 3135, 3177, 3179]}}, "density_of_states": {"bin_width_cm-1": 200, "percent_of_modes": [19, 12, 2, 11, 10, 8, 9, 9, 7, 0, 0, 0, 0, 2, 1, 10]}, "mean_frequency_cm-1": 1088, "mean_frequency_by_element_cm-1": {"C": 884, "H": 1649, "O": 502}, "debye_temperature_of_the_mean_frequency_K": 2088, "widest_gap_cm-1": 911, "branch_groups": [{"branches": 20, "range_cm-1": [0, 242], "kinetic_energy_percent": {"O": 58, "C": 35}}, {"branches": 8, "range_cm-1": [260, 383], "kinetic_energy_percent": {"O": 37, "H": 35, "C": 28}}, {"branches": 2, "range_cm-1": [495, 506], "kinetic_energy_percent": {"O": 59, "C": 34}}, {"branches": 4, "range_cm-1": [600, 633], "kinetic_energy_percent": {"C": 50, "O": 35, "H": 15}}, {"branches": 1, "range_cm-1": [679, 693], "kinetic_energy_percent": {"O": 48, "C": 38, "H": 14}}, {"branches": 1, "range_cm-1": [708, 718], "kinetic_energy_percent": {"C": 45, "O": 43, "H": 12}}, {"branches": 2, "range_cm-1": [759, 765], "kinetic_energy_percent": {"C": 69, "H": 16, "O": 16}}, {"branches": 2, "range_cm-1": [772, 781], "kinetic_energy_percent": {"C": 74, "O": 14, "H": 12}}, {"branches": 1, "range_cm-1": [824, 829], "kinetic_energy_percent": {"C": 43, "O": 41, "H": 15}}, {"branches": 1, "range_cm-1": [835, 841], "kinetic_energy_percent": {"O": 49, "C": 38, "H": 13}}, {"branches": 2, "range_cm-1": [921, 928], "kinetic_energy_percent": {"H": 72, "C": 27}}, {"branches": 4, "range_cm-1": [941, 976], "kinetic_energy_percent": {"H": 58, "C": 22, "O": 20}}, {"branches": 1, "range_cm-1": [997, 1001], "kinetic_energy_percent": {"H": 92}}, {"branches": 3, "range_cm-1": [1023, 1047], "kinetic_energy_percent": {"H": 59, "C": 31, "O": 10}}, {"branches": 2, "range_cm-1": [1055, 1064], "kinetic_energy_percent": {"H": 62, "C": 37}}, {"branches": 2, "range_cm-1": [1155, 1159], "kinetic_energy_percent": {"C": 67, "H": 23, "O": 11}}, {"branches": 2, "range_cm-1": [1276, 1305], "kinetic_energy_percent": {"H": 36, "C": 34, "O": 30}}, {"branches": 6, "range_cm-1": [1347, 1397], "kinetic_energy_percent": {"H": 58, "C": 32, "O": 10}}, {"branches": 6, "range_cm-1": [1444, 1487], "kinetic_energy_percent": {"H": 77, "C": 18}}, {"branches": 2, "range_cm-1": [1494, 1510], "kinetic_energy_percent": {"H": 49, "C": 37, "O": 14}}, {"branches": 1, "range_cm-1": [1630, 1640], "kinetic_energy_percent": {"C": 53, "H": 33, "O": 14}}, {"branches": 5, "range_cm-1": [1652, 1751], "kinetic_energy_percent": {"C": 73, "O": 18}}, {"branches": 1, "range_cm-1": [2662, 2669], "kinetic_energy_percent": {"H": 90}}, {"branches": 1, "range_cm-1": [2759, 2859], "kinetic_energy_percent": {"H": 94}}, {"branches": 1, "range_cm-1": [2961, 2965], "kinetic_energy_percent": {"H": 93}}, {"branches": 2, "range_cm-1": [3012, 3016], "kinetic_energy_percent": {"H": 97}}, {"branches": 3, "range_cm-1": [3039, 3106], "kinetic_energy_percent": {"H": 92}}, {"branches": 2, "range_cm-1": [3134, 3135], "kinetic_energy_percent": {"H": 91}}, {"branches": 2, "range_cm-1": [3177, 3181], "kinetic_energy_percent": {"H": 92}}], "zero_point_energy_meV_per_atom": 202.4, "vibrational_free_energy_meV_per_atom": {"50 K": 202, "100 K": 201, "200 K": 195, "298 K": 185, "600 K": 135, "1000 K": 31}, "vibrational_entropy_J_per_K_mol_atoms": {"50 K": 1.4, "100 K": 3.8, "200 K": 8.0, "298 K": 11.4, "600 K": 20.2, "1000 K": 29.3}, "isochoric_heat_capacity_J_per_K_mol_atoms": {"50 K": 2.3, "100 K": 4.7, "200 K": 7.5, "298 K": 9.8, "600 K": 15.6, "1000 K": 19.6}, "isochoric_specific_heat_at_298_K_J_per_g_K": 1.13, "mean_on_site_force_constant_N_per_m": {"C": 838, "H": 220, "O": 498}, "rms_displacement_along_one_axis_at_298_K_Å": null, "rms_displacement_along_one_axis_at_0_K_Å": null, "rms_displacement_by_axis_at_298_K_Å": null}, "structure": {"cell": {"a": 5.488, "b": 6.882, "c": 7.816, "alpha": 91.86, "beta": 68.05, "gamma": 80.61}, "sites": [["C", "2i", 0.0894, 0.4383, 0.1813], ["C", "2i", 0.1046, 0.7964, 0.1324], ["C", "2i", 0.166, 0.6241, 0.2316], ["C", "2i", 0.2716, 0.6319, 0.3602], ["C", "2i", 0.3552, 0.8011, 0.425], ["H", "2i", 0.125, 0.5366, 0.7903], ["H", "2i", 0.1359, 0.3202, 0.2598], ["H", "2i", 0.1981, 0.3891, 0.0338], ["H", "2i", 0.2423, 0.9364, 0.9237], ["H", "2i", 0.3086, 0.4986, 0.4238], ["H", "2i", 0.3894, 0.0702, 0.4104], ["O", "2i", 0.1254, 0.1124, 0.8204], ["O", "2i", 0.3073, 0.8271, -0.0124], ["O", "2i", 0.301, 0.9716, 0.3649], ["O", "2i", 0.4721, 0.7765, 0.5332]], "relaxed_in": "r²SCAN+rVV10", "starting_structure": "a measured one from the Crystallography Open Database"}, "ground_state": {"method": "r²SCAN+rVV10", "program": "dft", "energy_above_hull_meV_per_atom": 173, "magnetic_order": "none"}, "notes_on_the_results": {"notes": ["No mode is imaginary at the wavevectors that were calculated. Between them the interpolation dips to 24i cm⁻¹ in a few modes, which is probably its own error. Calculated directly at q = (1/4, −1/4, 0), where it gave 22i, the lowest mode is 20 cm⁻¹. At its other dips, calculated directly, the lowest mode is 21 cm⁻¹ at q = (1/4, 0, −1/4).", "The zone's boundary is listed only where a wave doubles the cell. The softest mode there has 49% of its kinetic energy on C and 47% on O.", "The displacements are unsettled and may be far off, and the sums at 50 to 200 K are less sure than the rest, since they rest on the longest waves, which the interpolation makes too soft.", "A mode at Γ or on the zone's boundary is too soft, beside the calculation's noise, to be sure of its frequency or that it's real.", "The dispersion's lines are in the reciprocal axes of the conventional cell, and run from Γ up to the wave that doubles the primitive cell. A point with * is interpolated, which is least sure for the lowest branches, and can make a real mode imaginary. At ζ = 0 the longitudinal modes have their shift for that direction. Here the interpolation may well make the lowest modes too soft.", "The remaining notes are on the crystal's structure and ground state.", "Its volume ends 10% smaller than in the measured structure from which it began. The calculation leaves out thermal and zero-point expansion.", "Learned potentials relaxed some other structures of this formula and put them higher, and DFT didn't calculate them, so one may still be lower."]}, "run_times": {"this_property": ["r²SCAN+rVV10 single point, 507 runs: from 7 s (30 atoms, 64 k-points) to 54 s (120 atoms, 12 k-points) on 16 vCPUs (Intel Xeon), summing to 2.8 h.", "r²SCAN DFPT permittivity and Born charges with their ground state (30 atoms, 45 k-points, further k-points of its own for the field's response): 19 s on 16 vCPUs (Intel Xeon).", "phonopy, phonon spectrum and thermal properties from given force constants (30 atoms): 20 s on 4 vCPUs (AMD EPYC).", "phonopy, phonon density of states from given force constants (30 atoms): 9 s on 4 vCPUs (AMD EPYC).", "phonopy, phonon dispersion from given force constants (30 atoms): 3 s on 4 vCPUs (AMD EPYC).", "Together these used 44 vCPU-hours."]}}